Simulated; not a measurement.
{"formula": "Rb3Sc2CrTe6", "space_group": "C2/m", "property": "band gap", "method": {"name": "HSE06, without phonons or spin–orbit coupling, but for the values that name the coupling", "program": "dft", "known_error": "In our tests on 44 magnetic insulators of 3d metals, HSE06 missed the measured gap, mostly an edge of absorption, by 0.7 eV on average, and was usually too wide."}, "notes": ["The least direct gap is taken within one spin.", "HSE06 can open a false gap in a magnetic chalcogenide, pnictide or intermetallic compound of V, Cr, Fe, Co or Ni that is really a metal, or make a real gap far too wide: in one of our tests three times the measured one.", "That is with the moments along c, and is only an estimate, since a magnet's band edges may be other states in the two methods.", "Coordinates of k are in the reciprocal axes of the conventional cell.", "The remaining notes are on the crystal's structure and ground state.", "r²SCAN+rVV10 can choose the wrong magnetic order, or give one to a crystal that really has none."], "caution": "The crystal's structure or ground state is in some doubt; see the notes after the results.", "structure": {"cell": {"a": 7.356, "b": 12.743, "c": 8.709, "beta": 106.39}, "sites": [["Rb", "2a", 0, 0, 0], ["Rb", "4g", 0, 0.328, 0], ["Sc", "4h", 0, 0.166, 0.5], ["Cr", "2d", 0, 0.5, 0.5], ["Te", "4i", 0.2429, 0, 0.6881], ["Te", "8j", 0.2218, 0.34, 0.6857]], "relaxed_in": "r²SCAN+rVV10", "starting_structure": "a calculated one from the Alexandria database"}, "values": {"band_gap_eV": 1.15, "gap_type": "indirect", "valence_top_at": "Γ", "conduction_bottom_at": "zone-boundary point k = (0, 1, 0)", "least_direct_gap_eV": 1.28, "least_direct_gap_at": "Γ", "band_gap_with_spin_orbit_eV": 0.87}, "ground_state": {"method": "r²SCAN+rVV10", "program": "dft", "energy_above_hull_meV_per_atom": 18, "band_gap_eV": 0.8, "band_gap_with_spin_orbit_eV": 0.52, "magnetic_order": "ferromagnetic", "kind_of_order_is_decided_in_this_method": false}, "notes_on_the_results": {"notes": ["Both edges belong to the majority spin.", "The gap with spin–orbit coupling is HSE06's, less the 0.28 eV that the coupling takes from the gap in r²SCAN+rVV10 on this structure.", "The remaining notes are on the crystal's structure and ground state.", "The magnetic order is undecided, since the lowest states are too close to rank with confidence.", "The gap depends on the order: in r²SCAN+rVV10 and on the same k-points, another state, with opposed spins and no net moment, has a gap that is 0.07 eV wider."]}, "run_times": {"this_property": ["HSE06 single point with band energies, 2 runs (12 atoms, 3×3×3 k-mesh, bands at 6 k-points, spin-polarised): 33 s to 1.8 min each on 16 vCPUs.", "PBEsol+U single point, 6 runs (12 atoms, 8 k-points, spin-polarised): 11 to 24 s each on 4 vCPUs (Intel Xeon), summing to 97 s.", "PBEsol+U search for the lowest filling of the orbitals (12 atoms, 8 k-points, spin-polarised, light settings): 2.2 min on 4 vCPUs (Intel Xeon).", "Together these used 53 vCPU-minutes."]}}